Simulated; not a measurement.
{"formula": "Li3AlN2", "space_group": "Ia-3", "property": "electric field gradients and quadrupole couplings", "method": {"name": "r²SCAN", "program": "dft", "known_error": "In our tests on 74 crystals, 83 quadrupole couplings of various elements lay typically 10% from the measured ones, and within 25% four times in five, though small ones can be far off."}, "notes": ["The gradients are for atoms at rest. Vzz is the tensor's principal value of largest size. A coupling is the size of eQVzz/h, for the isotope's tabulated quadrupole moment Q (Stone, IAEA, INDC(NDS)-0833, 2021). A site's number counts its element's sites in the structure's order.", "The remaining notes are on the crystal's structure and ground state.", "The gap in r²SCAN is typically 20 to 30% too narrow, by our tests."], "structure": {"cell": {"a": 9.425}, "sites": [["Li", "48e", 0.1112, 0.1515, 0.3757], ["Al", "16c", 0.1154, 0.1154, 0.1154], ["N", "8a", 0, 0, 0], ["N", "24d", 0.217, 0, 0.25]], "relaxed_in": "r²SCAN", "starting_structure": "a measured one from the Crystallography Open Database"}, "values": {"sites": {"Li": {"Vzz_1e21_V_per_m2": 0.089, "asymmetry": 0.11, "isotope": "7Li", "quadrupole_coupling_size_MHz": 0.086, "highest_NQR_line_MHz": 0.043}, "Al": {"Vzz_1e21_V_per_m2": -0.28, "asymmetry": 0.0, "Vzz_axis": "along ⟨111⟩ (towards a neighbouring N)", "isotope": "27Al", "quadrupole_coupling_size_MHz": 0.99, "highest_NQR_line_MHz": 0.297}, "N1": {"Vzz_1e21_V_per_m2": 0.3, "asymmetry": 0.0, "isotope": "14N", "quadrupole_coupling_size_MHz": 0.147, "highest_NQR_line_MHz": 0.11}, "N2": {"Vzz_1e21_V_per_m2": 0.51, "asymmetry": 0.14, "isotope": "14N", "quadrupole_coupling_size_MHz": 0.25, "highest_NQR_line_MHz": 0.196}}}, "ground_state": {"method": "r²SCAN", "program": "dft", "energy_above_hull_meV_per_atom": 0, "magnetic_order": "none"}, "notes_on_the_results": {"notes": ["Among the atoms of Al, Vzz lies along 4 different directions.", "By Löwdin's projections, Al's p orbital along the axis of Vzz holds 0.56 electrons, and the two across it 0.55 each on average. These counts move charge from anions to cations, so they compare only between sites with like neighbours, and to about 0.03 electron. In our tests an imbalance of under 0.2 electron followed the gradient poorly."]}, "run_times": {"this_property": ["r²SCAN single point with electric field gradients (48 atoms, 5×5×5 k-mesh): 6 s on 16 vCPUs (AMD EPYC).", "r²SCAN single point (48 atoms, 5×5×5 k-mesh): 9 s on 16 vCPUs (AMD EPYC).", "Together these used 4.0 vCPU-minutes."]}}